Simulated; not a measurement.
{"formula": "GdAgGe", "space_group": "P-62m", "property": "relaxed structure and ground state", "method": {"name": "r²SCANh", "program": "dft", "in_general": "The crystal is relaxed with density functional theory in a plane-wave PAW code, using r²SCANh, a hybrid of r²SCAN with a tenth of exact exchange, with spin. DFT starts from a learned potential's guess (PET-MAD or PET-OMat) where that lies near the starting structure, and from the starting structure too where the guess goes far. A few collinear magnetic orders are tried wherever a moment survives, and the relaxation keeps the starting symmetry unless such an order lowers it. All this is at 0 K, for perfectly ordered crystals, without zero-point energy, spin–orbit coupling, a Hubbard U or long-range dispersion forces. Here r²SCAN relaxes each crystal first and searches its magnetic orders. r²SCANh then relaxes it again on a coarser k-mesh, and its energy is corrected to the usual mesh by the change that r²SCAN shows between the two. That leaves an error of about 2 meV per atom in an insulator, and up to 20 in a metal. Where both functionals give a crystal no moments and a gap of over 0.15 eV, and r²SCAN shows that the coarser mesh displaces its structure, that is corrected in the same way."}, "notes": ["r²SCANh began from r²SCAN's result, and ran on a coarser k-mesh. Its energy is corrected to the usual mesh by the change that r²SCAN shows between the two, which in a metal leaves it uncertain by 5 to 20 meV per atom."], "caution": "Some of these results are doubtful; see the notes after them.", "values": {"volume_Å3_per_atom": 21.1, "density_g_per_cm3": 8.86, "formation_energy_eV_per_atom": -0.684, "magnetic_order": "antiferromagnetic", "net_spin_moment_μB_per_formula_unit": 0.0, "largest_atomic_spin_moment_μB": 7.13}, "structure": {"cell": {"a": 7.185, "c": 4.248}, "sites": [["Gd", "3f", 0.4159, 0, 0], ["Ag", "3g", 0.7504, 0, 0.5], ["Ge", "1a", 0, 0, 0], ["Ge", "2d", "1/3", "2/3", 0.5]], "relaxed_in": "r²SCANh", "starting_structure": "a measured one from the Crystallography Open Database", "before_relaxation": {"space_group": "P-62m", "cell": {"a": 7.165, "c": 4.234}, "sites": [["Gd", "3f", 0.4167, 0, 0], ["Ag", "3g", 0.7513, 0, 0.5], ["Ge", "1a", 0, 0, 0], ["Ge", "2d", "1/3", "2/3", 0.5]]}}, "measured": ["Measured at an unlisted temperature: a = 7.165 Å and c = 4.234 Å (Gibson et al., Journal of Alloys and Compounds, 1996; COD 1509361). The relaxed volume is 0.9% larger. In the measured cell, the relaxed fractional coordinates put every atom within 0.01 Å of its measured place."], "notes_on_the_results": {"notes": ["Relaxed GdAgGe: space group P-62m, 9 atoms in the primitive cell, 21.10 Å³ per atom, 8.86 g/cm³", "Neighbours: Gd has 5 Ge (1 at 2.99 and 4 at 3.03 Å), 6 Ag (2 at 3.21 and 4 at 3.36 Å) and 4 Gd at 3.74 Å. Ag has 4 Ge (2 at 2.75 and 2 at 2.78 Å), 2 Ag at 3.11 Å and 6 Gd (2 at 3.21 and 4 at 3.36 Å). Ge1 has 6 Ag at 2.78 Å and 3 Gd at 2.99 Å. Ge2 has 3 Ag at 2.75 Å and 6 Gd at 3.03 Å.", "Formation energy: −0.684 eV per atom, from ferromagnetic hcp Gd (space group P6_3/mmc), fcc Ag (space group Fm-3m) and Ge (space group Fd-3m).", "Magnetism: undecided, since the lowest states are too close to rank with confidence. One has a net moment of 2.4 μB per formula unit, and the results here are for another, which is antiferromagnetic, with no net moment. That doubt is from r²SCAN's search. Spins are opposed in 1/3 of the Gd–Gd pairs at 3.74 Å and in none at 4.25 Å. The spins form (100) layers 1.1 to 2.6 Å apart, three up and three down. The moments within atomic spheres, whose radii are about 0.4 of each atom's shortest bond and so grow with it, are Gd ±7.12; Ge2 ±0.07 and ±0.03 μB. r²SCAN searched the magnetic orders from nine collinear starts, and its best with opposed spins was then relaxed in r²SCANh, as were parallel spins. In r²SCANh it lies 13.2 meV per Gd below them, give or take 60 on these k-meshes, which is too little to rank them. The order that can't be ranked against this one has a net moment. In r²SCAN itself, the best order with opposed spins lies 11.0 meV per Gd below parallel spins.", "r²SCAN had relaxed the crystal to 21.10 Å³ per atom.", "Band gap (r²SCANh): not settled. The run ends with no gap, but an unscreened hybrid keeps a slight overlap of bands that its start had, so a gap of a few tenths of an eV isn't ruled out."]}, "run_times": {"this_calculation": ["r²SCAN single point, 12 runs (spin-polarised): from 15 s (9 atoms, 225 k-points, light settings) to 2.4 min (18 atoms, 32 k-points) on 4 vCPUs, summing to 9.4 min.", "r²SCAN single point, 9 runs (spin-polarised): from 26 s (9 atoms, 576 k-points) to 2.2 min (18 atoms, 224 k-points) on 16 vCPUs, summing to 8.1 min.", "r²SCAN relaxation (9 atoms, 225 k-points, spin-polarised, 4 steps): 19 s on 16 vCPUs (AMD EPYC).", "r²SCANh single point, 2 runs (18 atoms, 32 k-points, spin-polarised): 6.9 to 18 min each on 32 vCPUs.", "r²SCANh single point, 2 runs (9 atoms, 4×4×4 k-mesh, spin-polarised): 83 s to 2.2 min each on 16 vCPUs (AMD EPYC).", "PBEsol+U single point, 4 runs (spin-polarised): from 5 s (9 atoms, 16 k-points) to 21 s (18 atoms, 6 k-points) on 4 vCPUs (AMD EPYC), summing to 44 s.", "PBEsol+U search for the lowest filling of the orbitals, 2 runs (spin-polarised, light settings): 7 s (9 atoms, 16 k-points) and 1.7 min (18 atoms, 6 k-points) on 4 vCPUs (AMD EPYC).", "r²SCANh relaxation (18 atoms, 32 k-points, spin-polarised, 4 steps): 59 min on 32 vCPUs (Intel Xeon).", "r²SCANh relaxation (9 atoms, 4×4×4 k-mesh, spin-polarised, 4 steps): 4.9 min on 16 vCPUs (AMD EPYC).", "Together these used 50 vCPU-hours."]}}